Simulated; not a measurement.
{"formula": "TiNi14Sn", "space_group": "P4/mmm", "property": "band gap", "method": {"name": "HSE06, without phonons or spin–orbit coupling", "program": "dft", "known_error": "In our tests HSE06 closed several narrow gaps, of up to 0.3 eV, and an optical one of 0.75 eV. A zero can also be false where the real crystal has a lower symmetry."}, "notes": ["The remaining notes are on the crystal's structure and ground state.", "r²SCAN can give a metal moments that are too large, or that the real one lacks, and can choose the wrong order."], "caution": "The crystal's structure or ground state is in some doubt; see the notes after the results.", "structure": {"cell": {"a": 5.043, "c": 7.1}, "sites": [["Ti", "1a", 0, 0, 0], ["Ni", "1b", 0, 0, 0.5], ["Ni", "1d", 0.5, 0.5, 0.5], ["Ni", "2e", 0, 0.5, 0.5], ["Ni", "2f", 0, 0.5, 0], ["Ni", "8r", 0.2461, 0.2461, 0.2625], ["Sn", "1c", 0.5, 0.5, 0]], "relaxed_in": "r²SCAN", "starting_structure": "a calculated one from the Alexandria database"}, "values": {"band_gap_eV": 0.0}, "ground_state": {"method": "r²SCAN", "program": "dft", "energy_above_hull_meV_per_atom": 55, "band_gap_eV": 0.0, "band_gap_with_spin_orbit_eV": 0.0, "magnetic_order": "ferromagnetic", "kind_of_order_is_decided_in_this_method": false}, "notes_on_the_results": {"notes": ["Neither spin has a gap at the Fermi level in HSE06.", "HSE06's result is from a start with a U on the d or f orbitals (but none in the result), which ends 8 meV per atom below the usual start, with no atom moved.", "The remaining notes are on the crystal's structure and ground state.", "The magnetic order is undecided, since the lowest states are too close to rank with confidence."]}, "run_times": {"this_property": ["HSE06 single point with band energies, 2 runs (16 atoms, 108 k-points, bands at 12 k-points, spin-polarised): 1.7 to 2.6 min each on 16 vCPUs.", "HSE06 single point (16 atoms, 108 k-points, spin-polarised): 54 s on 16 vCPUs (Intel Xeon).", "Together these used 83 vCPU-minutes."]}}